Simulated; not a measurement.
{"formula": "Y4Mg3In", "space_group": "R-3m", "property": "electric field gradients and quadrupole couplings", "method": {"name": "r²SCAN", "program": "dft", "known_error": "In our tests on 74 crystals, 83 quadrupole couplings of various elements lay typically 10% from the measured ones, and within 25% four times in five, though small ones can be far off."}, "notes": ["The gradients are for atoms at rest. Vzz is the tensor's principal value of largest size. A coupling is the size of eQVzz/h, for the isotope's tabulated quadrupole moment Q (Stone, IAEA, INDC(NDS)-0833, 2021). A site's number counts its element's sites in the structure's order.", "Spin–orbit coupling is left out, which can move the gradients at and beside In. In our tests it moved some heavy elements' by next to nothing, and Bi's in Bi₂Se₃ by over half."], "caution": "Some of these results are doubtful; see the notes after them.", "values": {"sites": {"Y1": {"Vzz_1e21_V_per_m2": -0.25, "asymmetry": 0.0}, "Y2": {"Vzz_1e21_V_per_m2": 0.1, "asymmetry": 0.0}, "Mg1": {"Vzz_1e21_V_per_m2": -0.06, "asymmetry": 0.0, "isotope": "25Mg", "quadrupole_coupling_size_MHz": 0.303, "highest_NQR_line_MHz": 0.091}, "Mg2": {"Vzz_1e21_V_per_m2": 0.15, "asymmetry": 0.0, "isotope": "25Mg", "quadrupole_coupling_size_MHz": 0.719, "highest_NQR_line_MHz": 0.216}, "In": {"Vzz_1e21_V_per_m2": -0.63, "asymmetry": 0.0, "Vzz_axis": "along c (towards a neighbouring Y)", "isotope": "115In", "quadrupole_coupling_size_MHz": 11.8, "highest_NQR_line_MHz": 1.97}}}, "structure": {"cell": {"a": 5.357, "c": 26.298}, "sites": [["Y", "6c", 0, 0, 0.1257], ["Y", "6c", 0, 0, 0.3759], ["Mg", "3a", 0, 0, 0], ["Mg", "6c", 0, 0, 0.2532], ["In", "3b", 0, 0, 0.5]], "relaxed_in": "r²SCAN", "starting_structure": "a calculated one from the Alexandria database"}, "ground_state": {"method": "r²SCAN", "program": "dft", "energy_above_hull_meV_per_atom": 0, "magnetic_order": "none"}, "notes_on_the_results": {"notes": ["By Löwdin's projections, In's p orbital along the axis of Vzz holds 1.01 electrons, and the two across it 1.01 each on average. These counts move charge from anions to cations, so they compare only between sites with like neighbours, and to about 0.03 electron. In our tests an imbalance of under 0.2 electron followed the gradient poorly.", "At Y1, Y2, Mg1 and Mg2, a coarser mesh of k-points may change the gradient by up to a quarter, or by 0.04 × 10²¹ V/m² where it is small."]}, "run_times": {"this_property": ["r²SCAN single point with electric field gradients (8 atoms, 2,048 k-points): 11 s on 16 vCPUs (AMD EPYC).", "r²SCAN single point with electric field gradients (8 atoms, 864 k-points): 19 s on 4 vCPUs (AMD EPYC).", "r²SCAN single point (8 atoms, 500 k-points): 20 s on 4 vCPUs (AMD EPYC).", "Together these used 5.5 vCPU-minutes."]}}